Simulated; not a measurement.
{"formula": "C4H6N2O", "space_group": "C2/c", "property": "orbital make-up of the electronic states", "method": {"name": "r²SCAN+rVV10, with Löwdin's projections of the states", "program": "our DFT code", "known_error": "In our tests on 61 crystals, our DFT code and VASP agreed within 0.05 eV on a centre and 1 point on a share nine times in ten, but another choice of orbitals often changes a share by 10 to 60% of itself, and typically moves a centre by 0.1 eV, or by 0.3 for an early metal's d and 0.7 for a metal's p."}, "notes": ["Our DFT code projects the states on free atoms' orbitals, made orthogonal by Löwdin's method, and our own script averages over energy, so counts and shares are approximate.", "A shell's centre is the mean energy of the middle 80% of its filled states, over all its element's atoms, and its marks are the means around their 10% and 90% points. Its count includes its share of the bonds, so a formally empty shell has one too.", "What a shell has below the lowest energy that is counted, as in the 2s bands of N, O and F, is left out, so its count can be short.", "Energies are from the valence-band top, and states are counted down to −12 eV. A shell may have gaps between its marks, so its centre is a mean and needn't be a level. Weight in a distant band can pull a mark far out, and the centre too.", "The shares of the highest filled and the lowest empty state are means over any states that are degenerate with them. Those within 0.3 eV can differ, since a flatter band nearby can outweigh that state.", "The rest of the states lies in shells that aren't named, such as most elements' outer s, or in no orbital, as between the atoms.", "The remaining notes are on the crystal's structure and ground state.", "In a crystal of molecules, the gap in r²SCAN+rVV10 was typically 35 to 45% narrower than by G₀W₀ in our tests."], "structure": {"cell": {"a": 13.871, "b": 6.988, "c": 11.411, "beta": 125.31}, "sites": [["C", "8f", 0.059, 0.2276, 0.4283], ["C", "8f", 0.1094, 0.2962, 0.5763], ["C", "8f", 0.1349, 0.3145, 0.781], ["C", "8f", 0.2092, 0.4039, 0.6642], ["H", "8f", 0.0377, 0.2294, 0.1365], ["H", "8f", 0.035, 0.0576, 0.8968], ["H", "8f", 0.0875, 0.3222, 0.3774], ["H", "8f", 0.1247, 0.3006, 0.8674], ["H", "8f", 0.2086, 0.0237, 0.1122], ["H", "8f", 0.2292, 0.0327, 0.3533], ["O", "8f", 0.1, 0.0381, 0.4309], ["N", "8f", 0.0641, 0.2397, 0.6512], ["N", "8f", 0.2234, 0.4143, 0.7933]], "relaxed_in": "r²SCAN+rVV10", "starting_structure": "a measured one from the Crystallography Open Database"}, "values": {"filled_shells": {"C 2p": {"electrons_per_atom": 2.6, "centre_eV": -5.0, "lower_mark_eV": -9.1, "upper_mark_eV": -0.4}, "H 1s": {"electrons_per_atom": 0.6, "centre_eV": -6.24, "lower_mark_eV": -9.7, "upper_mark_eV": -2.6}, "O 2p": {"electrons_per_atom": 4.7, "centre_eV": -3.68, "lower_mark_eV": -7.8, "upper_mark_eV": -1.1}, "N 2p": {"electrons_per_atom": 3.6, "centre_eV": -4.72, "lower_mark_eV": -9.8, "upper_mark_eV": -1.5}}, "shares_within_0.3_eV_of_the_valence_band_top_percent": {"C 2p": 86, "N 2p": 6, "O 2p": 6, "H 1s": 1, "the rest": 1}, "shares_within_0.3_eV_of_the_conduction_band_bottom_percent": {"C 2p": 52, "N 2p": 34, "H 1s": 3, "O 2p": 1, "the rest": 11}, "shares_of_the_highest_filled_state_percent": {"C 2p": 83, "O 2p": 8, "N 2p": 8, "H 1s": 1, "the rest": 1}, "shares_of_the_lowest_empty_state_percent": {"C 2p": 57, "N 2p": 27, "H 1s": 2, "O 2p": 1, "the rest": 13}}, "ground_state": {"method": "r²SCAN+rVV10", "program": "our DFT code", "energy_above_hull_meV_per_atom": 193, "magnetic_order": "none"}, "notes_on_the_results": {"notes": ["The remaining notes are on the crystal's structure and ground state.", "Its volume ends 5% smaller than in the measured structure from which it began. The calculation leaves out thermal and zero-point expansion."]}, "run_times": {"this_property": ["Our DFT code, r²SCAN+rVV10 single point with density of states (52 atoms, 5×5×5 k-mesh, 10×10×10 k-mesh for the density of states): 2.4 min on 16 vCPUs (Intel Xeon)."]}}